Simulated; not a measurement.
{"formula": "SrSnSeS", "space_group": "Pmm2", "property": "relaxed structure and formation energy", "method": {"name": "r²SCAN+rVV10", "program": "dft", "known_error": "On compounds with a large volume per atom in our tests, it missed measured formation enthalpies by 0.06 eV per atom and volumes by 1.7% on average. Its competing phases and elements may have used any of our builds. Put on one zero, their energies agreed within 0.13 meV per atom in nine of ten, but about one magnetic run in fifty ended in another state."}, "notes": ["A learned potential took the relaxation's first steps, and DFT finished it. No distortion of lower symmetry was looked for, except any that an order of spins or orbitals brings, so the crystal may be unstable against one.", "The values with spin–orbit coupling rest on a further run, with no atom moved. All the others leave it out.", "The hull is built from a list of measured and predicted phases of these elements, in the same method. Most of those were relaxed by a learned potential and then loosely by DFT, which in a few left the potential's cell as it was.", "Our list of phases has no other structure of this formula, so none was compared.", "With spin–orbit coupling a gap in r²SCAN+rVV10 is usually too narrow, so it needn't be nearer the real one than the gap without."], "caution": "Some of these results are doubtful; see the notes after them.", "structure": {"cell": {"a": 4.229, "b": 5.996, "c": 4.424}, "sites": [["Sr", "1a", 0, 0, 0], ["Sn", "1d", 0.5, 0.5, 0.464], ["Se", "1c", 0.5, 0, 0.4959], ["S", "1b", 0, 0.5, 0.0785]], "relaxed_in": "r²SCAN+rVV10", "before_relaxation": {"source": "a calculated one from the Alexandria database", "space_group": "Pmm2", "cell": {"a": 4.286, "b": 6.043, "c": 4.452}, "sites": [["Sr", "1a", 0, 0, 0], ["Sn", "1d", 0.5, 0.5, 0.4556], ["Se", "1c", 0.5, 0, 0.4957], ["S", "1b", 0, 0.5, 0.0653]]}}, "values": {"formation_energy_eV_per_atom": -1.423, "energy_above_hull_meV_per_atom": 61, "cohesive_energy_eV_per_atom": 4.22, "band_gap_eV": 0.42, "gap_is_direct": false, "least_direct_gap_eV": 0.44, "density_g_per_cm3": 4.7, "volume_Å3_per_atom": 28.04, "magnetic_order": "none", "formation_energy_with_spin_orbit_eV_per_atom": -1.417, "band_gap_with_spin_orbit_eV": 0.3, "least_direct_gap_with_spin_orbit_eV": 0.3, "dimensions_of_bonding": 3, "is_polar": true, "nearest_neighbours_Å": {"Sn–S": 2.72, "Sn–Se": 3.0, "Sr–S": 3.02}, "neighbours": {"Sr": "2 S at 3.02 Å and 4 Se (2 at 3.05 and 2 at 3.07 Å) [SrS₂Se₄ octahedron, angles 85 to 95°]", "Sn": "2 S at 2.72 Å (102° apart) and 2 Se at 3.00 Å [SnS₂Se₂, with angles of 92, 102 and 175°]", "Se": "2 Sn at 3.00 Å and 4 Sr (2 at 3.05 and 2 at 3.07 Å)", "S": "2 Sn at 2.72 Å (102° apart) and 2 Sr at 3.02 Å"}, "lowest_mixture_of_other_formulas": [{"formula": "SrS", "space_group": "Fm-3m", "share_of_atoms": 0.5, "formation_energy_eV_per_atom": -2.489, "structure_is_from": "the Materials Project"}, {"formula": "SnSe", "space_group": "Pnma", "share_of_atoms": 0.5, "formation_energy_eV_per_atom": -0.478, "structure_is_from": "the Materials Project"}], "energy_above_that_mixture_meV_per_atom": 61}, "notes_on_the_results": {"notes": ["With a gap as narrow as this crystal's, r²SCAN+rVV10 can put the wrong valley lowest, as it does in Ge.", "Through its 4 Se and 2 S, Sr shares edges with 4 Sr and 4 Sn, and corners with 6 Sr (Sr–S/Se–Sr 167 to 180°) and 4 Sn. Through its 2 Se and 2 S, Sn shares edges with 4 Sr, and corners with 4 Sr and 4 Sn (Sn–S/Se–Sn 102 to 175°).", "The formation energy is relative to fcc Sr (ferromagnetic in r²SCAN+rVV10, unlike the real metal; the moments lower that metal by about 8 meV per Sr atom), grey Sn, trigonal Se and orthorhombic S₈.", "No moments survive from a start with parallel spins.", "The band gap is indirect, from a point near k = (0.05, 0.5, 0.5) to a point near k = (0.02, 0.44, 0.5). At their nearest, the two edges' k-points lie 0.08 Å⁻¹ apart. The least direct gap lies at a point near k = (0.05, 0.5, 0.5). Here k is in the reciprocal axes of the conventional cell.", "In r²SCAN+rVV10, a gap as narrow as this crystal's is often half the real one, or less."]}, "run_times": {"relaxation_and_ground_state": ["The learned potential PET-MAD, first guess at the structure, which DFT may not use (4 atoms): 10 s on 4 vCPUs (AMD EPYC).", "r²SCAN+rVV10 single point, 3 runs (4 atoms): from 7 s (96 k-points) to 10 s (350 k-points) on 4 vCPUs (AMD EPYC), summing to 27 s.", "r²SCAN+rVV10 relaxation (4 atoms, 160 k-points, 5 steps): 16 s on 4 vCPUs (AMD EPYC).", "r²SCAN+rVV10 single point with band energies, 4 runs (4 atoms, 200 k-points): from 9 s (bands at 34 k-points) to 16 s (bands at 206 k-points) on 4 vCPUs (AMD EPYC), summing to 50 s.", "r²SCAN+rVV10+SOC single point with band energies (4 atoms, 96 k-points, bands at 13 k-points): 11 s on 4 vCPUs (AMD EPYC).", "r²SCAN+rVV10+SOC single point with band energies (4 atoms, 96 k-points, with a search for the band edges over many further k-points): 10 s on 16 vCPUs (AMD EPYC).", "Together these used 10 vCPU-minutes."]}}